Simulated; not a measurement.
{"formula": "CsRb4K3F8", "space_group": "R-3m", "property": "band gap", "method": {"name": "HSE06, without phonons or spin–orbit coupling, but for the values that name the coupling", "program": "dft"}, "notes": ["Whether the gap is direct is left open, since the calculated cell is nearly 4 copies of a smaller one, whose bands it folds together."], "structure": {"cell": {"a": 7.891, "c": 19.332}, "sites": [["Cs", "3a", 0, 0, 0], ["Rb", "3b", 0, 0, 0.5], ["Rb", "9d", 0.5, 0, 0.5], ["K", "9e", 0.5, 0, 0], ["F", "6c", 0, 0, 0.2542], ["F", "18h", 0.1594, 0.8406, 0.5848]], "relaxed_in": "r²SCAN", "starting_structure": "a calculated one from the Alexandria database"}, "values": {"band_gap_eV": 7.43, "gap_type": null, "least_direct_gap_eV": null, "band_gap_with_spin_orbit_eV": 7.37}, "ground_state": {"method": "r²SCAN", "program": "dft", "energy_above_hull_meV_per_atom": 19, "band_gap_eV": 6.18, "magnetic_order": "none"}, "notes_on_the_results": {"notes": ["The gap with spin–orbit coupling is HSE06's, less the 0.06 eV that the coupling takes from the gap in r²SCAN on this structure."], "on_the_method": {"known_error": "In our tests on 19 halides to which it gave over 6 eV, HSE06 was 2 eV narrower than the measured gap on average."}}, "run_times": {"this_property": ["HSE06 single point with band energies (16 atoms, 16 k-points, bands at 4 k-points): 15 s on 16 vCPUs (AMD EPYC).", "r²SCAN+SOC single point with band energies (16 atoms, 3×3×3 k-mesh, with a search for the band edges over many further k-points): 13 s on 16 vCPUs (Intel Xeon).", "Together these used 7.5 vCPU-minutes.", "Of these, the runs added for a study of the band edges with spin–orbit coupling (methods run: r²SCAN+SOC) used 3.5 vCPU-minutes.", "A calculation may also rest on runs that weren't added for it."]}}